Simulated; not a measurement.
{"formula": "TlCoPaSe3", "space_group": "Cmcm", "property": "electric field gradients and quadrupole couplings", "method": {"name": "r²SCAN+rVV10", "program": "dft", "known_error": "In our tests on 74 crystals, none a known magnet or with a U, 83 quadrupole couplings lay typically 10% from the measured ones, but small ones can be far off, and in four salts with nearly degenerate d orbitals Fe's Mössbauer splittings were mostly 1.6 to 3 times too large."}, "notes": ["The gradients are for atoms at rest. Vzz is the tensor's principal value of largest size. A coupling is the size of eQVzz/h, for the isotope's tabulated quadrupole moment Q (Stone, IAEA, INDC(NDS)-0833, 2021). A site's number counts its element's sites in the structure's order.", "Spin–orbit coupling is left out, which can move the gradients at and beside Tl and Pa. In our tests it moved some heavy elements' by next to nothing, and Bi's in Bi₂Se₃ by over half.", "We haven't compared a gradient at Tl with measurement, so the known error doesn't cover it.", "The gradients are those of the magnetic state, whose order, uneven filling of the orbitals or slight distortion can give a site a gradient or an asymmetry that the structure's symmetry forbids. Where it makes a site's atoms differ, the largest is given. An NQR line leaves out the hyperfine field of that order, which would split it.", "The remaining notes are on the crystal's structure and ground state.", "Few compounds of Pa have been made, so a missing competing phase is likelier than usual.", "A partly filled 5f shell has several states in r²SCAN, and a calculation can end in one that is up to 0.1 eV per atom above the lowest, with another gap and another ranking of the magnetic orders.", "r²SCAN puts the filled 5f levels of protactinium too high and the empty ones too low, which can close a gap, and then makes its magnetic order unreliable.", "r²SCAN+rVV10 can give a metal moments that are too large, or that the real one lacks, and can choose the wrong order.", "r²SCAN puts the magnetic metals Cr, Fe and Co too low in energy beside many of their compounds, so this crystal's energy above the hull may be too high."], "caution": "Some of these results are doubtful; see the notes after them.", "values": {"sites": {"Tl": {"Vzz_1e21_V_per_m2": 3.42, "asymmetry": 0.29}, "Co": {"Vzz_1e21_V_per_m2": 4.93, "asymmetry": 0.36, "Vzz_axis": "along a", "isotope": "59Co", "quadrupole_coupling_size_MHz": 50.1, "highest_NQR_line_MHz": 10.6}, "Pa": {"Vzz_1e21_V_per_m2": null}, "Se1": {"Vzz_1e21_V_per_m2": -11.1, "asymmetry": 0.48}, "Se2": {"Vzz_1e21_V_per_m2": 9.39, "asymmetry": 0.33}}}, "structure": {"cell": {"a": 3.89, "b": 15.019, "c": 10.346}, "sites": [["Tl", "4c", 0, 0.2509, 0.25], ["Co", "4c", 0, 0.5328, 0.25], ["Pa", "4a", 0, 0, 0], ["Se", "4c", 0, 0.9303, 0.25], ["Se", "8f", 0, 0.3688, 0.565]], "relaxed_in": "r²SCAN+rVV10", "starting_structure": "a calculated one from the Alexandria database"}, "ground_state": {"method": "r²SCAN+rVV10", "program": "dft", "energy_above_hull_meV_per_atom": 31, "magnetic_order": "ferrimagnetic", "kind_of_order_is_decided_in_this_method": false}, "notes_on_the_results": {"notes": ["In 10²¹ V/m², Vzz comes out as +5.7 (asymmetry 0.97) at Pa. That isn't given as a value, since the f shell may be partly filled, and this calculation can't be relied on for which of its orbitals are filled.", "By Löwdin's projections, Co's d orbitals hold 7.74 electrons, and dxy + dx²−y² − (dxz + dyz)/2 − dz² is +0.11, with z along the axis of Vzz. These counts move charge from anions to cations, so they compare only between sites with like neighbours, and to about 0.03 electron. A positive imbalance makes Vzz more positive, but uneven p orbitals, which aren't counted, often outweigh it.", "At Tl, Se1 and Se2, a coarser mesh of k-points may change the gradient by up to a quarter, or by 0.04 × 10²¹ V/m² where it is small.", "Where the asymmetry is near 1, Vzz's sign and axis say little.", "The remaining notes are on the crystal's structure and ground state.", "The ground state's moments on protactinium are the spins alone, without the orbital moments that spin–orbit coupling brings. The real moments on protactinium, and their order, may be quite different, or they may vanish.", "The magnetic order is undecided, since the lowest states are too close to rank with confidence.", "The ground state's bands, in r²SCAN+rVV10, touch or overlap only slightly, and that functional can close a real gap."]}, "run_times": {"this_property": ["r²SCAN+rVV10 single point with electric field gradients, 2 runs (12 atoms, spin-polarised): 1.8 min (320 k-points) and 3.5 min (648 k-points) on 16 vCPUs (Intel Xeon).", "r²SCAN+rVV10 single point (12 atoms, 320 k-points, spin-polarised): 2.1 min on 16 vCPUs (Intel Xeon).", "Together these used 2.0 vCPU-hours."]}}